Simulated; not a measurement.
{"formula": "Zn2SeS", "space_group": "P-4m2", "property": "pair of antisites", "of": {"defect": "S and Se on each other's sites", "charge": 0}, "method": {"name": "r²SCAN supercell, relaxed in a fixed cell", "program": "dft", "known_error": "It wasn't checked against measurement; in seven tests a larger cell changed it by up to 0.34 eV, and may change it by more where the two atoms aren't neighbours or leave their sites."}, "notes": ["Two nearby atoms of unlike elements, from among S and Se, were exchanged in a supercell of 64 atoms that repeats every 11.1 Å, and all atoms were relaxed in the fixed cell.", "Only the neutral defect was calculated, though in a crystal with a gap a charged one may cost less.", "The remaining notes are on the crystal's structure and ground state.", "The gap in r²SCAN is typically 20 to 30% too narrow, by our tests."], "caution": "Some of these results are doubtful; see the notes after them.", "values": {"energy_to_exchange_two_nearby_atoms_eV": -0.03}, "structure": {"cell": {"a": 3.909, "c": 5.527}, "sites": [["Zn", "2g", 0, 0.5, 0.2629], ["Se", "1a", 0, 0, 0], ["S", "1c", 0.5, 0.5, 0.5]], "relaxed_in": "r²SCAN", "starting_structure": "a calculated one from the Materials Project"}, "ground_state": {"method": "r²SCAN", "program": "dft", "energy_above_hull_meV_per_atom": 10, "magnetic_order": "none"}, "notes_on_the_results": {"notes": ["The pair is S–Se (3.91 Å), whose exchange takes −0.03 eV. Since that is below zero, the crystal is lower with some atoms exchanged than in this order.", "The mean distance to the atoms that were nearest to each site goes from 2.35 to 2.45 Å with Se on S's site (4 Zn) and from 2.44 to 2.34 Å with S on Se's site (4 Zn).", "The crystal's gap in r²SCAN is 2.16 eV, and the swap leaves no level deep in it, and no free electrons or holes.", "A learned potential (PET-OMat) gave DFT its first guess, and found no other low minimum by pushing the atoms around this pair, leaving aside any in which it goes back. The relaxation kept any symmetry that the pair has, which may be all that stops its atoms from going back."]}, "run_times": {"this_property": ["The learned potential PET-OMat, relaxations of a supercell with an antisite pair (64 atoms, 1 defect position): 19 s on 16 vCPUs (Intel Xeon).", "r²SCAN relaxation in a fixed cell, 2 runs (64 atoms, 9 k-points): 32 s (2 steps) and 52 s (4 steps) on 16 vCPUs (AMD EPYC).", "r²SCAN single point, 3 runs (64 atoms): from 53 s to 82 s (both of those: 9 k-points, spin-polarised) on 16 vCPUs (AMD EPYC), summing to 3.2 min.", "r²SCAN single point, 2 runs (4 atoms): 5 s (144 k-points) and 7 s (256 k-points) on 4 vCPUs (AMD EPYC).", "Together these used 79 vCPU-minutes.", "Its runs, timed or not, include those on the perfect crystal."]}}